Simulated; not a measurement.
{"formula": "Ca4IrSb", "space_group": "C2/c", "property": "orbital make-up of the electronic states", "method": {"name": "r²SCAN, with Löwdin's projections of the states", "program": "our DFT code", "known_error": "In our tests on 61 crystals, our DFT code and VASP agreed within 0.05 eV on a centre and 1 point on a share nine times in ten, but another choice of orbitals often changes a share by 10 to 60% of itself, and typically moves a centre by 0.1 eV, or by 0.3 for an early metal's d and 0.7 for a metal's p."}, "notes": ["Our DFT code projects the states on free atoms' orbitals, made orthogonal by Löwdin's method, and our own script averages over energy, so counts and shares are approximate.", "The values leave out spin–orbit coupling."], "caution": "Some of these results are doubtful; see the notes after them.", "structure": {"cell": {"a": 9.355, "b": 13.842, "c": 6.336, "beta": 118.74}, "sites": [["Ca", "8f", 0.1144, 0.1682, 0.0778], ["Ca", "8f", 0.2205, 0.4396, 0.3073], ["Ir", "4e", 0, 0.0009, 0.25], ["Sb", "4e", 0, 0.6339, 0.25]], "relaxed_in": "r²SCAN", "starting_structure": "a calculated one from the Alexandria database"}, "values": {"filled_shells": null, "shares_at_the_fermi_level_percent": null}, "ground_state": {"method": "r²SCAN", "program": "our DFT code", "energy_above_hull_meV_per_atom": 44, "magnetic_order": "ferromagnetic", "kind_of_order_is_decided_in_this_method": false}, "notes_on_the_results": {"notes": ["A run for this analysis departs from the ground state's: a moment differs by 0.25 μB. So one of the two isn't converged, or they are in different states. For that reason its figures, which follow, don't count as the crystal's values. Filled states per atom, of the shells that this analysis covers, with their centre, and in brackets their mean energies around the 10% and the 90% mark: Ir 5d, 8.8 electrons at −2.10 eV (−2.84 to −1.23); Sb 5s, 1.8 electrons at −9.41 eV (−9.56 to −7.59); Sb 5p, 4.9 electrons at −2.56 eV (−3.43 to −1.44). Energies are from the Fermi level, and states are counted down to −12 eV, or −17 for Sb 5s and Sb 5p. A shell may have gaps between its marks, and a little weight in a distant band can pull either one far out.", "A run for this analysis departs from the ground state's: a moment differs by 0.25 μB. So one of the two isn't converged, or they are in different states. For that reason its figures, which follow, don't count as the crystal's values. States at the Fermi level, per eV and per atom of each element: Ca 3d 0.266, Ir 5d 0.104, Sb 5s 0.017 and Sb 5p 0.214. So the states there are 47% Ca 3d, 5% Ir 5d, 1% Sb 5s, 10% Sb 5p and 38% in other orbitals. The d shell of Ca is wide enough to take in part of its neighbours' states, so its share can be too high. All the states, of both spins, per eV and atom: 0.375 at the Fermi level. Below it they average 0.495 over 0.3 eV and 0.429 over 1.5 eV, and above it 0.480 and 0.683. Within 1.5 eV of the Fermi level, and averaged over about 0.1 eV, that density is highest (0.96) at +1.45 eV. It is lowest (0.22) at −0.70 eV.", "The remaining notes are on the crystal's structure and ground state.", "The magnetic order is undecided, since a rougher run with opposed spins, which are slight within the atomic spheres, ended near or below parallel spins and wasn't followed up. DFT often gives a metal weak moments that the real one lacks, so this one's may not be real."]}, "run_times": {"this_property": ["Our DFT code, r²SCAN single point with density of states, 8 runs (12 atoms, 1,200-point k-mesh for the density of states, spin-polarised): from 2.4 min (175 k-points) to 6.0 min (640 k-points) on 16 vCPUs (AMD EPYC), summing to 32 min.", "Of these, the runs added for the analysis of the shells (methods run: r²SCAN) used 4.3 vCPU-hours.", "Of these, the runs added for the analysis of the Fermi level (methods run: r²SCAN) used 4.3 vCPU-hours.", "A calculation may also rest on runs that weren't added for it."]}}